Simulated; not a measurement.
{"formula": "Ta5Si3", "space_group": "I4/mcm", "property": "relaxed structure and ground state", "method": {"name": "r²SCANh", "program": "dft", "in_general": "The crystal is relaxed with density functional theory in a plane-wave PAW code, using r²SCANh, a hybrid of r²SCAN with a tenth of exact exchange, with spin. DFT starts from a learned potential's guess (PET-MAD or PET-OMat) where that lies near the starting structure, and from the starting structure too where the guess goes far. A few collinear magnetic orders are tried wherever a moment survives, and the relaxation keeps the starting symmetry unless such an order lowers it. All this is at 0 K, for perfectly ordered crystals, without zero-point energy, spin–orbit coupling, a Hubbard U or long-range dispersion forces. Here r²SCAN relaxes each crystal first and searches its magnetic orders. r²SCANh then relaxes it again on a coarser k-mesh, and its energy is corrected to the usual mesh by the change that r²SCAN shows between the two. That leaves an error of about 2 meV per atom in an insulator, and up to 20 in a metal. Where both functionals give a crystal no moments and a gap of over 0.15 eV, and r²SCAN shows that the coarser mesh displaces its structure, that is corrected in the same way."}, "notes": ["r²SCANh began from r²SCAN's result, and ran on a coarser k-mesh. Its energy is corrected to the usual mesh by the change that r²SCAN shows between the two, which in a metal leaves it uncertain by 5 to 20 meV per atom."], "values": {"volume_Å3_per_atom": 15.72, "density_g_per_cm3": 13.06, "formation_energy_eV_per_atom": -0.726, "band_gap_eV": 0.0, "magnetic_order": "none"}, "structure": {"cell": {"a": 6.51, "c": 11.868}, "sites": [["Ta", "4c", 0, 0, 0], ["Ta", "16l", 0.1655, 0.6655, 0.1497], ["Si", "4a", 0, 0, 0.25], ["Si", "8h", 0.3704, 0.8704, 0]], "relaxed_in": "r²SCANh", "starting_structure": "a measured one from the Crystallography Open Database", "before_relaxation": {"space_group": "I4/mcm", "cell": {"a": 6.517, "c": 11.873}, "sites": [["Ta", "4c", 0, 0, 0], ["Ta", "16l", 0.166, 0.666, 0.15], ["Si", "4a", 0, 0, 0.25], ["Si", "8h", 0.375, 0.875, 0]]}}, "measured": ["Measured at an unlisted temperature: a = 6.517 Å and c = 11.873 Å (Planseeberichte für Pulvermetallurgie 9, 54, 1961; COD 1528331). The relaxed volume is 0.3% smaller. In the measured cell, the relaxed fractional coordinates put every atom within 0.05 Å of its measured place. One Si atom's nearest Si in the measured crystal lies at 2.30 Å, and in the relaxed one those two lie 2.39 Å apart. Either the calculation or the measurement may be at fault, since published coordinates are often much less sure than the cell."], "notes_on_the_results": {"notes": ["Relaxed Ta₅Si₃: space group I4/mcm, 16 atoms in the primitive cell, 15.72 Å³ per atom, 13.06 g/cm³", "Neighbours: Ta1 has 6 Si (4 at 2.55 and 2 at 2.97 Å) and 8 Ta at 3.01 Å. Ta2 has 5 Si (1 at 2.59, 2 at 2.63 and 2 at 2.71 Å) and 10 Ta at 2.84 to 3.44 Å. Si1 has 10 Ta (8 at 2.71 and 2 at 2.97 Å). Si2 has 1 Si at 2.39 Å and 8 Ta (2 at 2.55, 2 at 2.59 and 4 at 2.63 Å).", "Formation energy: −0.726 eV per atom, from bcc Ta (space group Im-3m) and Si (space group Fd-3m).", "Magnetism: no moments. No lower state with moments came from a search in r²SCAN, or from a start with high spins in r²SCANh.", "r²SCAN had relaxed the crystal to 15.79 Å³ per atom.", "Band gap (r²SCANh): none, so it is a metal."]}, "run_times": {"this_calculation": ["r²SCAN single point, 5 runs (16 atoms): from 8 s (75 k-points) to 16 s (147 k-points, spin-polarised, light settings) on 4 vCPUs, summing to 58 s.", "r²SCAN single point, 2 runs (16 atoms, 432 k-points): 8 s each on 16 vCPUs.", "r²SCAN relaxation, 2 runs (16 atoms): 9 s (144 k-points, 5 steps) and 10 s (432 k-points, 3 steps) on 16 vCPUs (AMD EPYC).", "r²SCANh single point, 3 runs (16 atoms, 75 k-points): from 2.0 min (spin-polarised) to 2.7 min on 16 vCPUs, summing to 6.8 min.", "r²SCANh relaxation (16 atoms, 75 k-points, 6 steps): 5.2 min on 16 vCPUs (Intel Xeon).", "Together these used 3.4 vCPU-hours."]}}